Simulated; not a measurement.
{"series": "addition to dangling bonds, as the cover of the other sites changes (reaction: SiHCl(g) → SiHCl*; crystal: Si; face: (001)-2×1; at the two atoms of one dimer (bare Si and bare Si))", "what_changes": "the cover of the other sites", "about": "These values are gathered from the members' own records, and the series may have further members that aren't given here. A pair of members is compared in the methods that have both. The methods disagree on it if two put it in opposite orders, each by more than any stated margin, and it's otherwise too close to tell if one is within that margin. Signs are counted likewise. A percentage is null where the mean size is within the margin. Agreement between methods doesn't show that they're right.", "quantities": [{"quantity": "the reaction energy, in eV", "methods_and_checks": [{"for": ["H"], "about": "Plane-wave PAW DFT on slabs in the DFT code, with no zero-point terms. A learned potential proposed the structures, r²SCAN+rVV10 converged them, and any other method is a single point on those. This sort of step missed our check against measurements. Against the measured activation energy of acetylene's sticking on Si(001), with zero-point terms added and the lowest of our mechanisms, r²SCAN+rVV10 was 0.50 eV too low (311% of its size). On the same structures the error was 0.48 eV (302%) in HSE06-D3(BJ), 0.41 eV (255%) in rev-vdW-DF2, 0.01 eV (6%) in RPBE. An apparent activation energy of sticking is only a rough measure of the saddle's energy from the gas. RPBE has no dispersion term, so can put a state that dispersion binds, as it does a large adsorbed molecule, far too high. The methods' agreement is therefore also counted without it. A value “on a cluster” is a hybrid's on the slab, corrected to the named method on a cluster that is cut from it, and so isn't independent of that hybrid's."}, {"for": ["none"], "about": "Plane-wave PAW DFT on slabs in the DFT code, with no zero-point terms. A learned potential proposed the structures, r²SCAN+rVV10 converged them, and any other method is a single point on those. This sort of step missed our check against measurements. Against the measured activation energy of acetylene's sticking on Si(001), with zero-point terms added and the lowest of our mechanisms, r²SCAN+rVV10 was 0.50 eV too low (311% of its size). On the same structures the error was 0.48 eV (302%) in HSE06-D3(BJ), 0.41 eV (255%) in rev-vdW-DF2, 0.01 eV (6%) in RPBE. An apparent activation energy of sticking is only a rough measure of the saddle's energy from the gas. RPBE has no dispersion term, so can put a state that dispersion binds, as it does a large adsorbed molecule, far too high. The methods' agreement is therefore also counted without it."}], "members": [{"member": "H", "r²SCAN+rVV10": -3.39, "CCSD(T) on a cluster": -3.11, "HSE06-D3(BJ)": -3.37, "rev-vdW-DF2": -2.93, "RPBE": -2.53, "ωB97M-V on a cluster": -3.02}, {"member": "none", "r²SCAN+rVV10": -3.24, "HSE06-D3(BJ)": -3.2, "rev-vdW-DF2": -2.78, "RPBE": -2.38}], "agreement": {"margin": 0.03, "all methods but CCSD(T) on a cluster and RPBE and ωB97M-V on a cluster": {"on_each_member's_sign": {"agree": 2, "disagree": 0}, "on_each_pair's_order": {"agree": 1, "disagree": 0}}, "all methods": {"on_each_member's_sign": {"agree": 2, "disagree": 0}, "on_each_pair's_order": {"agree": 1, "disagree": 0}}, "HSE06-D3(BJ) against r²SCAN+rVV10": {"on_each_member's_sign": {"agree": 2, "disagree": 0}, "on_each_pair's_order": {"agree": 1, "disagree": 0}, "mean_difference": 0.03, "mean_absolute_difference_as_percent_of_the_mean_size": 0.9, "mean_absolute_difference_in_changes_between_members_as_percent_of_their_mean_size": 13.3}, "rev-vdW-DF2 against r²SCAN+rVV10": {"on_each_member's_sign": {"agree": 2, "disagree": 0}, "on_each_pair's_order": {"agree": 1, "disagree": 0}, "mean_difference": 0.46, "mean_absolute_difference_as_percent_of_the_mean_size": 13.9, "mean_absolute_difference_in_changes_between_members_as_percent_of_their_mean_size": 0.0}, "RPBE against r²SCAN+rVV10": {"on_each_member's_sign": {"agree": 2, "disagree": 0}, "on_each_pair's_order": {"agree": 1, "disagree": 0}, "mean_difference": 0.86, "mean_absolute_difference_as_percent_of_the_mean_size": 25.9, "mean_absolute_difference_in_changes_between_members_as_percent_of_their_mean_size": 0.0}}}]}